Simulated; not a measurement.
{"formula": "CsBe2P3O10", "space_group": "C2/c", "property": "refractive index and optical absorption", "method": {"name": "r²SCAN by independent particles, moved to HSE06's gap, without excitons, local fields, phonons or spin–orbit coupling", "program": "dft", "known_error": "In our tests on 54 crystals with direct gaps over 1.2 eV, it missed the refractive index measured below the gap by 3% on average, while Abbe numbers were about a quarter too high, and absorption near the edge was often only half the measured."}, "notes": ["The onsets share the error of HSE06's gap. In our tests on 19 crystals other than halides to which it gave over 6 eV, HSE06 missed the measured gap, mostly an edge of absorption, by 0.65 eV on average, and was usually too narrow.", "The remaining notes are on the crystal's structure and ground state.", "The gap in r²SCAN is typically 20 to 30% too narrow, by our tests."], "structure": {"cell": {"a": 12.244, "b": 8.878, "c": 9.027, "beta": 115.51}, "sites": [["Cs", "4e", 0, 0.2073, 0.25], ["Be", "8f", 0.2517, 0.0491, 0.0688], ["P", "4e", 0, 0.6376, 0.25], ["P", "8f", 0.1907, 0.1787, 0.755], ["O", "8f", 0.0554, 0.2539, 0.6597], ["O", "8f", 0.1003, 0.4519, 0.8772], ["O", "8f", 0.1803, 0.0652, 0.8731], ["O", "8f", 0.2119, 0.1093, 0.6176], ["O", "8f", 0.2251, 0.1911, 0.1626]], "relaxed_in": "r²SCAN", "starting_structure": "a guess, made by putting other elements into another crystal's structure, and relaxing or resizing it with learned potentials"}, "values": {"refractive_index_at_long_wavelengths": 1.54, "electronic_permittivity": 2.37, "refractive_index_at_589_nm": 1.55, "birefringence_at_long_wavelengths": 0.005, "birefringence_at_589_nm": 0.005, "abbe_number": 89, "onset_of_direct_absorption_at_1_per_μm_eV": 8.7, "onset_above_band_gap_eV": 1.05, "onset_of_direct_absorption_at_10_per_μm_eV": 9.62, "direct_absorption_at_589_nm_per_μm": 0, "efficiency_of_an_ideal_solar_cell_0.5_μm_thick_by_direct_absorption_percent": 0.0}, "ground_state": {"method": "r²SCAN", "program": "dft", "energy_above_hull_meV_per_atom": 0, "magnetic_order": "none"}, "notes_on_the_results": {"notes": ["Every transition is moved up by 1.16 eV, which makes the least direct gap 7.70 eV, as in HSE06. The band gap in HSE06 is 7.65 eV, and without phonons nothing is absorbed between the two.", "The transition across r²SCAN's least direct gap, at Γ, is forbidden or nearly so: its Kane energy 2|p|²/m is under 0.01 eV. The first transition at that point whose mean Kane energy is 1 eV or more lies 1.38 eV higher.", "Direct absorption that is under 1 per μm, but can still matter in a thick piece, begins at the least direct gap of 7.70 eV.", "Some polarisation reaches 1 per μm at 8.49 eV, and at 8.98 eV all of them do, a spread of 0.48 eV. The first polarisation lies along b and the last at 46° from a, 90° apart.", "Up to 15 eV, the mean ε₂, smoothed by 0.1 eV, has a peak of 2.9 at 11.9 eV."]}, "run_times": {"this_property": ["HSE06 single point with band energies (32 atoms, 16 k-points, bands at 4 k-points): 38 s on 16 vCPUs (Intel Xeon).", "r²SCAN single point with independent-particle optics (32 atoms, 45 k-points, 196 bands, k·p interpolation between the k-points): 44 s on 16 vCPUs (AMD EPYC).", "r²SCAN single point with independent-particle optics (32 atoms, 45 k-points, 1 k-point for the optics, 71 empty bands): 20 s on 16 vCPUs (Intel Xeon).", "Together these used 27 vCPU-minutes."]}}